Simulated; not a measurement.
{"formula": "Ni3Fe2V(PO4)6", "space_group": "R3", "property": "magnetic ground state among collinear orders", "method": {"name": "r²SCAN+U (U = 2.4 eV on Ni, 2.5 eV on Fe and 1 eV on V)", "program": "dft", "known_error": "On oxides and halides with a U in our tests, it told rightly whether a magnet has a net moment or is an antiferromagnet in 158 of 184, missed measured ordered moments by 0.3 μB on average, and gave an order to 10 of 11 that really have none. Its competing phases and elements may have used any of our builds. Put on one zero, their energies agreed within 0.13 meV per atom in nine of ten, but about one magnetic run in fifty ended in another state."}, "notes": ["The moments are spins alone, and a site's is that within a sphere whose radius is about 0.4 of its atom's shortest bond.", "A label such as Ni1 counts that element's sites, in the structure's order.", "The polarisation is averaged over about 0.1 eV."], "caution": "Some of these results are doubtful; see the notes after them.", "structure": {"cell": {"a": 8.545, "c": 19.934}, "sites": [["Ni", "3a", 0, 0, 0], ["Ni", "3a", 0, 0, 0.2144], ["Ni", "3a", 0, 0, 0.4979], ["Fe", "3a", 0, 0, 0.3586], ["Fe", "3a", 0, 0, 0.8581], ["V", "3a", 0, 0, 0.709], ["P", "9b", 0.0377, 0.6692, 0.7728], ["P", "9b", 0.0375, 0.3689, 0.2706], ["O", "9b", 0.0041, 0.8368, 0.7796], ["O", "9b", 0.0164, 0.186, 0.2907], ["O", "9b", 0.0194, 0.1898, 0.6659], ["O", "9b", 0.1315, 0.6743, 0.8366], ["O", "9b", 0.1359, 0.6784, 0.7093], ["O", "9b", 0.1485, 0.4559, 0.2102], ["O", "9b", 0.1616, 0.6719, 0.0952], ["O", "9b", 0.1665, 0.4836, 0.5938]], "relaxed_in": "r²SCAN+U (U = 2.4 eV on Ni, 2.5 eV on Fe and 1 eV on V)", "starting_structure": "a calculated one from the Alexandria database"}, "values": {"magnetic_order": "ferrimagnetic", "kind_of_order_is_decided_in_this_method": false, "net_moment_μB_per_formula_unit": 5.0, "magnetisation_T": 0.14, "site_moments_μB": {"Ni1": 1.61, "Ni2": 1.7, "Ni3": 1.55, "Fe1": 4.1, "Fe2": -4.08, "O1": -0.06, "O2": 0.08, "O5": -0.05, "O7": 0.05, "O8": -0.05}, "spin_polarisation_at_fermi_level_percent": 100, "whole_band_gap_of_the_insulating_spin_eV": 1.47, "list_of_orders": [{"order": "the ground state's order (spins opposed in none of the Fe1–Ni3 pairs at 2.78 Å, all of the Fe2–Ni1 pairs at 2.83 Å and none of the Fe1–Ni2 pairs at 2.87 Å)", "energy_meV_per_magnetic_atom": -3.9}, {"order": "Fe opposed to Ni (spins opposed in all of the Fe1–Ni3 pairs at 2.78 Å, all of the Fe2–Ni1 pairs at 2.83 Å and all of the Fe1–Ni2 pairs at 2.87 Å)", "energy_meV_per_magnetic_atom": -0.7}, {"order": "parallel spins", "energy_meV_per_magnetic_atom": 0}]}, "ground_state": {"method": "r²SCAN+U", "program": "dft", "energy_above_hull_meV_per_atom": 109}, "notes_on_the_results": {"notes": ["By their coarse meshes of k-points, the list's energies can be several meV off.", "The magnetic order is undecided, since the lowest states are too close to rank with confidence. One of them has a net moment of 7.0 μB per formula unit, and the values are for another. Spins are parallel out to 2.78 Å, and opposed in all of the Fe2–Ni1 pairs at 2.83 Å and in none of the Fe1–Ni2 pairs at 2.87 Å.", "This is the lowest state found from 18 collinear starts. The list's distances and energies, per Ni or Fe atom, are from rougher runs with fewer k-points, on the structure relaxed from parallel spins. With the full k-points, and relaxed only where that promised a gain, this state lies 3.9 meV per Ni or Fe atom below parallel spins. Relaxing this order promised next to no gain, so its structure is the one to which the parallel start relaxed. The list leaves out further states, from +0.1 up.", "The electrons with a U may settle in several states, and this is the lowest that a search found in this cell.", "The ground state's Fermi level lies about 0.1 eV below a gap of about 1.0 eV, with 1 hole between them for every 36 atoms. It is a half-metal, with its gap in the minority spin.", "The crystal comes out as a metal with its U, which suits insulators: a U favours moments, and an order of charges or orbitals that would open a gap can be missed."]}}